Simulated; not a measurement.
{"formula": "LuIrSn", "space_group": "P-62m", "property": "optical response and colour of a metal", "method": {"name": "r²SCAN", "program": "dft", "known_error": "In our tests on 21 metals, its reflectance near 633 nm missed the measured one by 4 percentage points in the median, but by 19 to 28 in copper, TiN and AuAl₂, and in an earlier test by 38 in VN."}, "notes": ["The spectrum is that of independent particles, without local fields or spin–orbit coupling. The free electrons' damping isn't calculated, but taken as 0.1 eV. The transitions between bands are smeared by 0.1 eV, and their lifetimes, which would smooth peaks and dips, are left out.", "A reflectance is a flat surface's at normal incidence, and the colour is that of its mirror reflection in daylight. They and ε are means over polarisations. The film is free-standing and has that mean ε, and the sunlight is AM1.5G. The sphere is far smaller than the wavelength, and a value for a range is a mean over photon energy. The dip is the lowest clear local minimum from 390 to 750 nm, and its place is only rough.", "The lowest plasmon is taken as the first energy at which ε₁ rises through zero with an ε₂ under 2, or under 5 if that zero is sharp. The strongest peak of energy loss can lie far higher. Over 8 eV ε₁ often grazes zero, so the plasmon can be many eV wide, and another zero could have counted. Its energy hasn't been tested against measurement."], "caution": "The crystal's structure or ground state is in some doubt; see the notes after the results.", "values": {"unscreened_plasma_energy_of_free_electrons_eV": 3.8, "least_unscreened_plasma_energy_over_polarisations_eV": 3.01, "polarisation_of_plasmon_and_onset": "along c", "lowest_plasmon_eV": 16.22, "interband_onset_eV": null, "reflectance_percent": {"450 nm": 49, "550 nm": 40, "633 nm": 35, "650 nm": 36}, "permittivity_at_633_nm": {"ε1": 6.8, "ε2": 9.7}, "dip_in_reflectance": {"wavelength_nm": 640, "reflectance_percent": 35}, "interband_ε2": {"0.5 eV": 54, "0.75 eV": 29, "1 eV": 16, "1.25 eV": 14, "1.5 eV": 15, "2 eV": 9.8, "3 eV": 17, "5 eV": 11}, "colour_CIELAB": {"L*": 70, "a*": -1, "b*": -9, "C*": 9}, "sunlight_absorbed_by_an_opaque_piece_percent": 51, "daylight_through_a_10_nm_film_percent": 34, "width_of_hyperbolic_range_eV": 0.0, "absorption_of_a_small_sphere_in_water_um2_per_um3": {"400 to 700 nm": 11, "700 to 1350 nm": 8.0}, "mean_interband_ε2_from_800_to_2500_nm": 23}, "structure": {"cell": {"a": 7.453, "c": 3.782}, "sites": [["Lu", "3f", 0.4023, 0, 0], ["Ir", "1a", 0, 0, 0], ["Ir", "2d", "1/3", "2/3", 0.5], ["Sn", "3g", 0.7354, 0, 0.5]], "relaxed_in": "r²SCAN", "starting_structure": "a calculated one from the Materials Project"}, "ground_state": {"method": "r²SCAN", "program": "dft", "energy_above_hull_meV_per_atom": 0, "magnetic_order": "none"}, "notes_on_the_results": {"notes": ["The free electrons' plasma energy is 3.80 eV (3.0 across c and 5.0 along c). The plasmon is given for light polarised along c, where the crystal conducts best. That polarisation's ε₁ first rises through zero at 1.63 eV, but with an ε₂ of 10 that is too damped to count as a plasmon. The lowest zero that is sharp, or has little loss, is the plasmon at 16.22 eV.", "Up to 8 eV, the mean ε₂ of the transitions between bands has a local peak of 19 at 2.7 eV. For light polarised along c, the ε₂ of the transitions between bands is already over 1 at 0.3 eV, the lowest energy that is looked at, so no onset is given. A clear window, in which it stays under 1 just above the plasmon, is looked for only where the plasmon lies under 5 eV.", "At 633 nm, depending on the polarisation, it reflects 34% across c and 39% along c, a contrast of 6 points by the unrounded values.", "Between 0.5 and 5 eV, a small sphere of it in water absorbs with its most prominent peak at 1.84 eV, where its cross-section for each volume is 13 μm² per μm³ and ε is 3.1 + 11i for the polarisation that absorbs most. By 5 eV that cross-section has risen further, to 46. The sphere's plasmon needs ε₁ near −3.5 and a small ε₂.", "From 1.08 eV to 1.62 eV, ε₁ is negative for one polarisation and positive for another, and that is the widest of several such stretches. But to count as hyperbolic it has to be larger in size than ε₂ in both, and no such range is 0.05 eV wide. Within that stretch it comes nearest at 1.33 eV, where ε is 7.6 + 15i across c and −7.8 + 15i along c.", "The remaining notes are on the crystal's structure and ground state.", "Learned potentials relaxed some other structures of this formula and put them higher, and DFT didn't calculate them, so one may still be lower."]}, "run_times": {"this_property": ["r²SCAN single point with independent-particle optics (9 atoms, 432 k-points, 83 empty bands): 67 min on 4 vCPUs (AMD EPYC)."]}}